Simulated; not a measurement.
{"formula": "ScZr4Te8", "space_group": "R-3m", "property": "electric field gradients and quadrupole couplings", "method": {"name": "r²SCAN+rVV10", "program": "dft", "known_error": "In our tests on 74 crystals, 83 quadrupole couplings of various elements lay typically 10% from the measured ones, and within 25% four times in five, though small ones can be far off."}, "notes": ["The gradients are for atoms at rest. Vzz is the tensor's principal value of largest size. A coupling is the size of eQVzz/h, for the isotope's tabulated quadrupole moment Q (Stone, IAEA, INDC(NDS)-0833, 2021). A site's number counts its element's sites in the structure's order.", "Spin–orbit coupling is left out, which can move the gradients at and beside Te. In our tests it moved some heavy elements' by next to nothing, and Bi's in Bi₂Se₃ by over half."], "caution": "Some of these results are doubtful; see the notes after them.", "structure": {"cell": {"a": 7.981, "c": 20.669}, "sites": [["Sc", "3a", 0, 0, 0], ["Zr", "3b", 0, 0, 0.5], ["Zr", "9d", 0.5, 0, 0.5], ["Te", "6c", 0, 0, 0.2518], ["Te", "18h", 0.1631, 0.8369, 0.587]], "relaxed_in": "r²SCAN+rVV10", "starting_structure": "a calculated one from the Alexandria database"}, "values": {"sites": {"Sc": {"Vzz_1e21_V_per_m2": 1.02, "asymmetry": 0.0, "Vzz_axis": "along c", "isotope": "45Sc", "quadrupole_coupling_size_MHz": 5.45, "highest_NQR_line_MHz": 1.17}, "Zr1": {"Vzz_1e21_V_per_m2": -3.98, "asymmetry": 0.0, "isotope": "91Zr", "quadrupole_coupling_size_MHz": 17.0, "highest_NQR_line_MHz": 5.09}, "Zr2": {"Vzz_1e21_V_per_m2": -4.04, "asymmetry": 0.13, "isotope": "91Zr", "quadrupole_coupling_size_MHz": 17.2, "highest_NQR_line_MHz": 5.14}, "Te1": {"Vzz_1e21_V_per_m2": -1.57, "asymmetry": 0.0}, "Te2": {"Vzz_1e21_V_per_m2": -0.73, "asymmetry": 0.81}}}, "ground_state": {"method": "r²SCAN+rVV10", "program": "dft", "energy_above_hull_meV_per_atom": 23, "magnetic_order": "none"}, "notes_on_the_results": {"notes": ["At Zr1, Zr2, Te1 and Te2, a coarser mesh of k-points may change the gradient by up to a quarter, or by 0.04 × 10²¹ V/m² where it is small.", "Where the asymmetry is near 1, Vzz's sign and axis say little."]}, "run_times": {"this_property": ["r²SCAN+rVV10 single point with electric field gradients, 2 runs (13 atoms): 8 s (320 k-points) and 18 s (8×8×8 k-mesh) on 16 vCPUs (AMD EPYC)."]}}